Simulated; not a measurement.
{"formula": "TaFe5", "space_group": "F-43m", "property": "magnetic ground state among collinear orders", "method": {"name": "r²SCAN", "program": "dft", "known_error": "On metals of V to Ni other than oxides and halides in our tests, it told rightly whether a magnet has a net moment or is an antiferromagnet in 82 of 96, made strong magnets' net moments 14% too large on average, and gave moments to 13 of 22 that have no magnetic order. Its competing phases and elements may have used any of our builds. Put on one zero, their energies agreed within 0.13 meV per atom in nine of ten, but about one magnetic run in fifty ended in another state."}, "notes": ["The moments are spins alone, and a site's is that within a sphere whose radius is about 0.4 of its atom's shortest bond.", "A label such as Fe1 counts that element's sites, in the structure's order.", "The values with spin–orbit coupling rest on a further run, with no atom moved and the spins started along c. All the others leave it out.", "Moments that are too large can reverse the polarisation's sign, as they do in iron.", "In our tests r²SCAN made most magnetic metals' net moments too large, a few by over half. A weak moment can be several times too large, and even a large one may not be real."], "caution": "Some of these results are doubtful; see the notes after them.", "values": {"magnetic_order": "ferrimagnetic", "kind_of_order_is_decided_in_this_method": true, "net_moment_μB_per_formula_unit": 11.65, "magnetisation_T": 1.77, "site_moments_μB": {"Ta": -0.66, "Fe1": 3.12, "Fe2": 2.52}, "spin_polarisation_at_fermi_level_percent": -17, "with_spin_orbit": {"sizes_of_spin_moments_μB": {"Ta": 0.66, "Fe": {"from": 2.52, "to": 3.12}}, "net_spin_moment_μB_per_formula_unit": 11.64}, "without_it_on_the_same_k_points": {"sizes_of_spin_moments_μB": {"Ta": 0.67, "Fe": {"from": 2.52, "to": 3.12}}, "net_spin_moment_μB_per_formula_unit": 11.64}, "list_of_orders": [{"order": "parallel spins on Fe1 and Fe2 with Ta opposed", "energy_meV_per_magnetic_atom": 0}, {"order": "spins opposed in 1/4 of the Fe2–Fe2 pairs at 2.38 Å and 1/4 of the Fe1–Fe2 pairs at 2.79 Å", "energy_meV_per_magnetic_atom": 192}, {"order": "spins opposed in 1/3 of the Fe2–Fe2 pairs at 2.38 Å and 1/3 of the Fe1–Fe2 pairs at 2.79 Å", "energy_meV_per_magnetic_atom": 219}]}, "structure": {"cell": {"a": 6.742}, "sites": [["Ta", "4a", 0, 0, 0], ["Fe", "4c", 0.25, 0.25, 0.25], ["Fe", "16e", 0.6247, 0.6247, 0.6247]], "relaxed_in": "r²SCAN", "starting_structure": "a calculated one from the Alexandria database"}, "ground_state": {"method": "r²SCAN", "program": "dft", "energy_above_hull_meV_per_atom": 0}, "notes_on_the_results": {"notes": ["By their coarse meshes of k-points, the list's energies can be several meV off.", "The polarisation is averaged over about 0.1 eV, and is negative since it favours the minority spin.", "This is the lowest state found from 12 collinear starts. The list's distances and energies, per Fe, are from rougher runs with fewer k-points, on the structure relaxed from parallel spins. With the two compared states relaxed and with the full k-points, the best other state whose large spins aren't parallel lies 180 meV per Fe higher. The list leaves out further states, from +291 up."]}}